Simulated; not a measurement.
{"formula": "C2H8Br3CuNO", "space_group": "P-1", "property": "electric field gradients and quadrupole couplings", "method": {"name": "r²SCAN+rVV10", "program": "dft", "known_error": "In our tests on 74 crystals, none a known magnet or with a U, 83 quadrupole couplings lay typically 10% from the measured ones, but small ones can be far off, and in four salts with nearly degenerate d orbitals Fe's Mössbauer splittings were mostly 1.6 to 3 times too large."}, "notes": ["The gradients are for atoms at rest. Vzz is the tensor's principal value of largest size. A coupling is the size of eQVzz/h, for the isotope's tabulated quadrupole moment Q (Stone, IAEA, INDC(NDS)-0833, 2021). A site's number counts its element's sites in the structure's order.", "The gradients are those of the magnetic state, whose order, uneven filling of the orbitals or slight distortion can give a site a gradient or an asymmetry that the structure's symmetry forbids. Where it makes a site's atoms differ, the largest is given. An NQR line leaves out the hyperfine field of that order, which would split it.", "Our tests had no ²H, and no ¹⁴N in a molecule. Where water or a CH₃, NH₃ or NH₄ group turns, a measured coupling is an average, and can be far smaller.", "The remaining notes are on the crystal's structure and ground state.", "r²SCAN binds monovalent Cu in halides too weakly against divalent Cu and the metal, by 0.3 to 0.5 eV for each Cu atom in our tests against measurement. So it makes the real CuCl, CuBr and CuI unstable, and halides with less Cu too stable.", "Without a U, the gap in r²SCAN+rVV10 of a compound with moments on an open d shell can be several times too narrow.", "r²SCAN+rVV10 can choose the wrong magnetic order, or give one to a crystal that really has none."], "caution": "Some of these results are doubtful; see the notes after them.", "structure": {"cell": {"a": 6.387, "b": 8.044, "c": 8.728, "alpha": 67.7, "beta": 79.31, "gamma": 78.27}, "sites": [["N", "2i", 0.2257, 0.2517, 0.4934], ["H", "2i", 0.0557, 0.3572, 0.2072], ["H", "2i", 0.1072, 0.3211, 0.5538], ["H", "2i", 0.1337, 0.3703, 0.7833], ["H", "2i", 0.1648, 0.1483, 0.4828], ["H", "2i", 0.2086, 0.5367, 0.0912], ["H", "2i", 0.3487, 0.1929, 0.5674], ["H", "2i", 0.3808, 0.4761, 0.3472], ["H", "2i", 0.4383, 0.2926, 0.2724], ["Cu", "2i", 0.239, 0.9283, 0.1096], ["C", "2i", 0.1361, 0.4609, 0.216], ["C", "2i", 0.3117, 0.3739, 0.3271], ["O", "2i", 0.0144, 0.4202, 0.7158], ["Br", "2i", 0.1282, 0.9114, 0.8604], ["Br", "2i", 0.2789, 0.874, 0.3949], ["Br", "2i", 0.4185, 0.2493, 0.9419]], "relaxed_in": "r²SCAN+rVV10", "starting_structure": "a calculated one from the Materials Project"}, "values": {"sites": {"N": {"Vzz_1e21_V_per_m2": 1.6, "asymmetry": 0.42, "isotope": "14N", "quadrupole_coupling_size_MHz": 0.789, "highest_NQR_line_MHz": 0.675}, "H1": {"Vzz_1e21_V_per_m2": 2.58, "asymmetry": 0.06, "isotope": "2H", "quadrupole_coupling_size_MHz": 0.178, "highest_NQR_line_MHz": 0.136}, "H2": {"Vzz_1e21_V_per_m2": 2.71, "asymmetry": 0.02, "isotope": "2H", "quadrupole_coupling_size_MHz": 0.188, "highest_NQR_line_MHz": 0.142}, "H3": {"Vzz_1e21_V_per_m2": 3.73, "asymmetry": 0.17, "isotope": "2H", "quadrupole_coupling_size_MHz": 0.258, "highest_NQR_line_MHz": 0.204}, "H4": {"Vzz_1e21_V_per_m2": 3.01, "asymmetry": 0.04, "isotope": "2H", "quadrupole_coupling_size_MHz": 0.208, "highest_NQR_line_MHz": 0.158}, "H5": {"Vzz_1e21_V_per_m2": 2.62, "asymmetry": 0.06, "isotope": "2H", "quadrupole_coupling_size_MHz": 0.181, "highest_NQR_line_MHz": 0.139}, "H6": {"Vzz_1e21_V_per_m2": 2.86, "asymmetry": 0.01, "isotope": "2H", "quadrupole_coupling_size_MHz": 0.198, "highest_NQR_line_MHz": 0.149}, "H7": {"Vzz_1e21_V_per_m2": 2.67, "asymmetry": 0.07, "isotope": "2H", "quadrupole_coupling_size_MHz": 0.185, "highest_NQR_line_MHz": 0.142}, "H8": {"Vzz_1e21_V_per_m2": 2.67, "asymmetry": 0.08, "isotope": "2H", "quadrupole_coupling_size_MHz": 0.185, "highest_NQR_line_MHz": 0.142}, "Cu": {"Vzz_1e21_V_per_m2": -12.2, "asymmetry": 0.21, "Vzz_axis": "at 81° to its shortest bond (to Br)", "isotope": "63Cu", "quadrupole_coupling_size_MHz": 65.0, "highest_NQR_line_MHz": 32.7}, "C1": {"Vzz_1e21_V_per_m2": 4.02, "asymmetry": 0.28}, "C2": {"Vzz_1e21_V_per_m2": 4.01, "asymmetry": 0.18}, "O": {"Vzz_1e21_V_per_m2": -17.2, "asymmetry": 0.82, "isotope": "17O", "quadrupole_coupling_size_MHz": 10.6, "highest_NQR_line_MHz": 2.9}, "Br1": {"Vzz_1e21_V_per_m2": -24.4, "asymmetry": 0.71, "isotope": "79Br", "quadrupole_coupling_size_MHz": 182, "highest_NQR_line_MHz": 98.6}, "Br2": {"Vzz_1e21_V_per_m2": 26.3, "asymmetry": 0.03, "isotope": "79Br", "quadrupole_coupling_size_MHz": 196, "highest_NQR_line_MHz": 98.1}, "Br3": {"Vzz_1e21_V_per_m2": 25.8, "asymmetry": 0.38, "isotope": "79Br", "quadrupole_coupling_size_MHz": 193, "highest_NQR_line_MHz": 98.6}}}, "ground_state": {"method": "r²SCAN+rVV10", "program": "dft", "energy_above_hull_meV_per_atom": 91, "magnetic_order": "antiferromagnetic"}, "notes_on_the_results": {"notes": ["By Löwdin's projections, Cu's d orbitals hold 9.51 electrons, and dxy + dx²−y² − (dxz + dyz)/2 − dz² is −0.45, with z along the axis of Vzz. These counts move charge from anions to cations, so they compare only between sites with like neighbours, and to about 0.03 electron. A positive imbalance makes Vzz more positive, but uneven p orbitals, which aren't counted, often outweigh it.", "Where the asymmetry is near 1, Vzz's sign and axis say little."]}, "run_times": {"this_property": ["r²SCAN+rVV10 single point with electric field gradients (64 atoms, 48 k-points, spin-polarised): 62 s on 16 vCPUs (AMD EPYC).", "r²SCAN+rVV10 single point (64 atoms, 48 k-points, spin-polarised): 89 s on 16 vCPUs (AMD EPYC).", "Together these used 40 vCPU-minutes."]}}